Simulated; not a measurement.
{"formula": "CoRh3Ir12", "space_group": "P4/mmm", "property": "Bader charges", "method": {"name": "r²SCAN, with Bader's analysis of the density", "program": "our DFT code", "known_error": "In our tests on over 100 crystals, our DFT code's and VASP's mean charges of an element differed by 0.01 e in the median, and by about 0.3 e at most, in perchlorates, where our DFT code's match a calculation with all the electrons."}, "notes": ["Sites are numbered by element in the order of the structure's list, and are given only where an element's atoms differ by 0.05 e or more.", "A Bader charge is not an oxidation state: in a salt it's usually smaller, and in an alloy it also counts how the atoms share the space.", "Our own script averages the atoms' charges, and gives any maximum of the density on a bond between two like atoms of a non-metal or metalloid to those atoms.", "Electrons between the atoms, as in an electride, count as an atom's unless the density has a maximum there.", "The values leave out spin–orbit coupling.", "The remaining notes are on the crystal's structure and ground state.", "r²SCAN puts the magnetic metals Cr, Fe and Co too low in energy beside many of their compounds, so one that has been made can seem unstable, most of all where that element is among its competing phases.", "r²SCAN can give a metal moments that are too large, or that the real one lacks, and can choose the wrong order."], "values": {"mean_charges_e": {"Co": 0.62, "Rh": 0.17, "Ir": -0.09}, "charges_of_unlike_sites_e": {"Ir1": -0.19, "Ir2": -0.06, "Ir3": -0.07, "Ir4": -0.14, "Ir5": -0.05}, "mean_basin_volumes_Å3": {"Co": 9.3, "Rh": 12.6, "Ir": 14.7}}, "structure": {"cell": {"a": 3.822, "c": 15.27}, "sites": [["Co", "1a", 0, 0, 0], ["Rh", "1b", 0, 0, 0.5], ["Rh", "2g", 0, 0, 0.2485], ["Ir", "1c", 0.5, 0.5, 0], ["Ir", "1d", 0.5, 0.5, 0.5], ["Ir", "2h", 0.5, 0.5, 0.2488], ["Ir", "4i", 0, 0.5, 0.1228], ["Ir", "4i", 0, 0.5, 0.374]], "relaxed_in": "r²SCAN", "starting_structure": "a calculated one from the Alexandria database"}, "ground_state": {"method": "r²SCAN", "program": "our DFT code", "energy_above_hull_meV_per_atom": 19, "magnetic_order": "antiferromagnetic"}, "run_times": {"this_property": ["Our DFT code, r²SCAN single point with Bader charges (32 atoms, 360 k-points, spin-polarised): 3.0 min on 16 vCPUs (AMD EPYC)."]}}